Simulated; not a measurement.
{"material": "amorphous SiO₂/largely crystalline HfO₂ with an oxide layer of 50% Li and 50% Ti", "family": "dipole layers between amorphous silica and largely crystalline hafnia", "design": {"dopant": "Li", "codopant": "Ti", "share": 50}, "added_cations_1e14_per_cm2": {"Li": 3.63, "Ti": 3.63}, "method": "Learned potentials made this structure. NEP89 quenched the two films, and PET-MAD relaxed them, and then, with every mass set to 25 u, melted the middle of the stack at 5000 K, held it at 3200 K for 4.5 ps, cooled it to 1400 K in 9 ps and then to 100 K, and relaxed it. r²SCAN at 500 eV (PAW, Γ point, dipole correction) then relaxed it for up to 12 steps, towards 0.12 eV/Å. Atoms tagged 0 stayed where the potentials put them, and those tagged 2 moved as one body. The undoped stacks' and crystalline oxides' values were calculated beforehand in the DFT code, with the same PAW files. A threshold shift is the vacuum step of a blank, which is the same stack with a layer of HfO₂, less this stack's.", "check_against_measurements": "This method missed its check: for six elements, differences between mean shifts were 0.32 V off, where 0.25 was allowed and predicting no change gives 0.44. That supports a large change's direction, and not its size. The other quantities are unchecked. No measured shift was compared for Li. Measured with Ti alone, in other stacks: about +0.25 V for 1 nm of its oxide (Maeng et al., Applied Physics Letters 96, 082905, 2010).", "limits": "There is no silicon channel, gate metal or fixed charge, and the layer was put at the interface by hand. The potentials have no explicit long-range electrostatics. PET-MAD's energies favour large dipoles more than r²SCAN's do, so it probably exaggerates differences between layers. The slab's free faces can set its gap. The melt's height is fixed by an assumed volume for each oxide, which the added thickness mostly repeats.", "note": "This is one small glass. Its step scatters from glass to glass by 0.6 to 1.2 V, depending on the layer, so only the mean of many is a prediction. A state's shares are as the DFT code divides it among the atoms, and another division would give other shares.", "zero_of_the_shifts": "The blank only adds HfO₂ to HfO₂, which should shift nothing, yet its vacuum step lies 0.26 ± 0.05 V from that of the stack with no layer, for an unknown cause. So the zero of these shifts is unsure by about that much, and those from the blank were mostly more negative than the measured ones.", "threshold_shift_of_all_cells_V": {"mean": -0.652, "standard_error": 0.075, "cells": 128, "mean_from_the_stack_with_no_layer": -0.387}, "r2SCAN": {"vacuum_step_hafnia_less_silica_eV": -1.163, "slab_gap_eV": 2.988, "highest_filled_state_shares": {"Si": 0.05, "O": 0.93, "Hf": 0.0, "Li": 0.02, "Ti": 0.0}, "lowest_empty_state_shares": {"Si": 0.01, "O": 0.22, "Hf": 0.02, "Li": 0.01, "Ti": 0.74}, "threshold_shift_V": -0.317, "largest_force_left_eV_per_angstrom": 0.083, "dopants": {"Li": {"effective_coordination_number": 3.53, "oxygen_bond_angstrom": 2.014, "share_of_its_oxygens_on_Si": 0.38, "share_of_its_oxygens_on_Hf": 0.62}, "Ti": {"effective_coordination_number": 4.0, "oxygen_bond_angstrom": 1.826, "share_of_its_oxygens_on_Si": 0.4, "share_of_its_oxygens_on_Hf": 0.53}}, "Si_O_Si_bridges": 43, "oxygens_on_one_Si": 10, "O_O_bonds": 0}, "structure_from_the_learned_potentials": {"cell_angstrom": [10.5, 10.5, 28.0], "elements": "Si O Si O O O O O O Si O O Si O O O Si O O O Si O O O Si O O O O O Si O Si Si Si Si Si Si O O O O O Si Si O O O Si O O Si O Si Si O O Si O Si O O O O Si O O O O O Si O O Hf O O O O O O O O Hf Hf O Hf O O Hf O O O O O O O O O Hf Hf Hf Hf Hf Hf Hf O Hf O O O O O Hf Hf Hf Hf O O O Hf O O O Hf O O O Hf O O O O O Hf Hf O O O O Hf O Hf O O O O Li Ti O O O O Li O O O Ti O Li Ti Ti Li", "tags": "001010011000010001111111000001010000111000110110110101100110010001101110211221221112112121212112221212111221111211212211222211222212122112121221111111111111111111", "positions_angstrom": [[4.132, 8.754, 5.741], [2.688, 8.373, 5.04], [9.503, 9.886, 12.205], [7.721, 10.191, 6.103], [9.222, 8.448, 11.54], [3.812, 10.216, 6.349], [1.936, 1.716, 5.86], [3.927, 2.892, 10.002], [4.326, 0.118, 14.649], [5.612, 3.394, 6.453], [0.353, 2.418, 7.95], [10.269, 0.332, 6.456], [8.254, 7.881, 8.277], [9.526, 2.879, 10.134], [8.756, 3.938, 7.712], [3.432, 5.638, 8.16], [9.342, 2.672, 8.543], [3.193, 5.03, 16.067], [2.751, 6.561, 12.268], [6.422, 2.588, 10.458], [3.101, 9.097, 10.668], [5.712, 5.089, 10.092], [7.748, 2.446, 12.72], [1.546, 6.286, 9.905], [0.407, 1.832, 6.411], [3.043, 1.366, 8.129], [9.001, 9.326, 8.26], [4.945, 4.82, 6.03], [0.233, 7.231, 5.361], [1.596, 8.578, 11.109], [9.237, 6.753, 5.8], [3.53, 8.01, 9.475], [8.638, 3.799, 6.085], [2.546, 6.866, 8.785], [3.883, 5.871, 6.605], [1.753, 7.31, 5.887], [1.419, 6.951, 11.402], [6.283, 2.65, 12.076], [1.496, 1.96, 10.303], [9.83, 2.774, 5.584], [2.514, 5.866, 5.709], [5.71, 3.415, 8.058], [0.487, 4.136, 16.105], [4.084, 7.431, 12.726], [7.04, 8.724, 5.884], [5.91, 4.183, 12.457], [0.22, 10.09, 13.302], [8.46, 1.379, 8.065], [5.388, 3.523, 9.617], [9.861, 0.447, 11.016], [4.424, 7.41, 6.63], [8.99, 6.992, 12.217], [5.634, 8.903, 5.079], [6.306, 5.504, 11.593], [0.048, 1.926, 11.007], [9.16, 6.843, 7.422], [8.917, 5.226, 5.372], [2.94, 1.612, 9.71], [7.667, 7.339, 9.623], [3.354, 1.25, 6.561], [6.888, 8.104, 7.405], [0.036, 6.393, 12.061], [7.098, 3.296, 5.788], [4.581, 2.198, 6.049], [8.854, 0.055, 7.215], [4.047, 7.751, 14.271], [5.23, 1.584, 12.64], [1.863, 7.658, 7.506], [7.934, 5.769, 11.754], [3.3, 0.131, 10.281], [4.036, 1.407, 13.76], [8.114, 7.74, 5.137], [9.246, 1.521, 22.906], [6.71, 1.532, 17.394], [8.15, 5.067, 19.333], [6.437, 1.519, 22.956], [9.246, 5.024, 22.904], [8.583, 8.509, 19.175], [1.507, 3.27, 21.145], [4.002, 8.52, 22.907], [5.723, 8.355, 18.994], [0.08, 4.729, 18.748], [1.728, 1.114, 17.534], [0.041, 10.268, 22.533], [2.58, 1.23, 13.04], [4.216, 3.345, 18.752], [3.997, 1.526, 22.902], [2.796, 5.19, 19.214], [7.874, 1.521, 21.433], [5.331, 1.569, 18.922], [4.038, 6.769, 20.947], [3.154, 10.167, 17.146], [9.252, 8.522, 22.907], [1.488, 1.434, 15.515], [5.466, 6.72, 12.209], [3.994, 5.024, 22.908], [6.436, 5.019, 22.958], [4.032, 3.277, 20.947], [7.554, 6.439, 15.224], [5.291, 6.77, 22.533], [7.139, 8.674, 17.599], [2.625, 5.022, 21.431], [9.18, 3.327, 18.901], [9.484, 6.565, 18.767], [4.337, 6.819, 18.859], [6.757, 3.271, 21.144], [0.044, 6.77, 22.529], [8.261, 6.872, 17.112], [5.338, 3.094, 16.944], [0.696, 6.92, 17.743], [8.016, 1.572, 19.279], [9.283, 3.269, 20.95], [1.665, 5.156, 17.494], [4.455, 8.975, 15.781], [7.874, 5.021, 21.433], [4.263, 10.185, 18.861], [9.286, 10.269, 20.949], [1.187, 5.021, 22.954], [2.544, 3.085, 17.58], [9.509, 10.489, 18.838], [1.186, 1.52, 22.96], [6.443, 8.522, 22.959], [6.76, 10.27, 21.141], [5.286, 3.271, 22.531], [5.247, 5.065, 18.684], [5.681, 10.168, 17.239], [6.762, 6.772, 21.146], [5.294, 10.269, 22.531], [1.51, 10.271, 21.145], [4.036, 10.267, 20.95], [0.614, 9.915, 17.947], [9.286, 6.772, 20.947], [0.006, 1.814, 18.487], [2.629, 8.522, 21.433], [2.623, 1.521, 21.434], [2.827, 1.23, 19.303], [6.403, 8.125, 15.78], [1.513, 6.772, 21.139], [8.197, 10.392, 17.319], [0.037, 3.269, 22.533], [9.536, 1.843, 14.762], [7.878, 8.521, 21.434], [1.193, 8.519, 22.956], [8.532, 7.268, 13.738], [3.019, 8.54, 19.393], [8.159, 10.21, 13.076], [5.893, 7.263, 9.101], [0.925, 1.194, 13.807], [8.259, 3.104, 17.086], [0.165, 2.477, 12.524], [5.951, 5.343, 15.06], [4.094, 8.833, 11.898], [2.219, 3.239, 15.549], [3.795, 7.539, 17.092], [8.636, 4.702, 14.658], [3.947, 2.863, 14.525], [7.956, 1.201, 14.068], [6.79, 1.385, 15.344], [9.044, 3.92, 12.648], [4.691, 4.189, 15.594], [9.401, 3.479, 15.658], [1.876, 8.482, 17.816]]}, "structure_after_r2SCAN": {"cell_angstrom": [10.5, 10.5, 28.0], "elements": "Si O Si O O O O O O Si O O Si O O O Si O O O Si O O O Si O O O O O Si O Si Si Si Si Si Si O O O O O Si Si O O O Si O O Si O Si Si O O Si O Si O O O O Si O O O O O Si O O Hf O O O O O O O O Hf Hf O Hf O O Hf O O O O O O O O O Hf Hf Hf Hf Hf Hf Hf O Hf O O O O O Hf Hf Hf Hf O O O Hf O O O Hf O O O Hf O O O O O Hf Hf O O O O Hf O Hf O O O O Li Ti O O O O Li O O O Ti O Li Ti Ti Li", "tags": "001010011000010001111111000001010000111000110110110101100110010001101110211221221112112121212112221212111221111211212211222211222212122112121221111111111111111111", "positions_angstrom": [[4.132, 8.754, 5.741], [2.688, 8.373, 5.04], [9.643, 9.821, 12.256], [7.721, 10.191, 6.103], [9.309, 8.386, 11.601], [3.812, 10.216, 6.349], [1.936, 1.716, 5.86], [4.028, 2.784, 10.044], [4.666, -0.103, 14.692], [5.612, 3.394, 6.453], [0.353, 2.418, 7.95], [10.269, 0.332, 6.456], [8.254, 7.881, 8.277], [9.592, 2.812, 10.146], [8.756, 3.938, 7.712], [3.432, 5.638, 8.16], [9.342, 2.672, 8.543], [3.621, 4.819, 16.18], [2.785, 6.515, 12.335], [6.544, 2.537, 10.465], [3.161, 9.039, 10.712], [5.766, 5.007, 10.147], [7.938, 2.416, 12.752], [1.577, 6.263, 9.919], [0.407, 1.832, 6.411], [3.043, 1.366, 8.129], [9.001, 9.326, 8.26], [4.945, 4.82, 6.03], [0.233, 7.231, 5.361], [1.65, 8.527, 11.145], [9.237, 6.753, 5.8], [3.56, 7.972, 9.492], [8.638, 3.799, 6.085], [2.546, 6.866, 8.785], [3.883, 5.871, 6.605], [1.753, 7.31, 5.887], [1.479, 6.898, 11.43], [6.465, 2.565, 12.094], [1.563, 1.862, 10.298], [9.83, 2.774, 5.584], [2.514, 5.866, 5.709], [5.71, 3.415, 8.058], [0.906, 3.994, 16.169], [4.142, 7.351, 12.798], [7.04, 8.724, 5.884], [6.02, 4.077, 12.5], [0.403, 10.02, 13.307], [8.46, 1.379, 8.065], [5.467, 3.452, 9.641], [9.925, 0.382, 11.049], [4.424, 7.41, 6.63], [9.069, 6.923, 12.258], [5.634, 8.903, 5.079], [6.365, 5.421, 11.644], [0.126, 1.855, 11.019], [9.16, 6.843, 7.422], [8.917, 5.226, 5.372], [3.013, 1.539, 9.72], [7.681, 7.334, 9.628], [3.354, 1.25, 6.561], [6.888, 8.104, 7.405], [0.102, 6.307, 12.072], [7.098, 3.296, 5.788], [4.581, 2.198, 6.049], [8.854, 0.055, 7.215], [4.188, 7.618, 14.359], [5.484, 1.437, 12.681], [1.863, 7.658, 7.506], [7.985, 5.738, 11.791], [3.403, 0.061, 10.283], [4.327, 1.197, 13.833], [8.114, 7.74, 5.137], [9.736, 1.333, 23.034], [7.122, 1.343, 17.522], [8.602, 4.876, 19.459], [6.927, 1.331, 23.084], [9.737, 4.836, 23.032], [9.0, 8.322, 19.292], [1.997, 3.082, 21.272], [4.492, 8.332, 23.035], [6.157, 8.15, 19.101], [0.506, 4.531, 18.823], [2.132, 0.932, 17.624], [0.531, 10.08, 22.661], [2.846, 1.072, 13.133], [4.627, 3.172, 18.864], [4.487, 1.338, 23.03], [3.227, 4.993, 19.32], [8.364, 1.333, 21.561], [5.77, 1.392, 19.05], [4.528, 6.581, 21.075], [3.564, 9.99, 17.243], [9.743, 8.334, 23.035], [1.732, 1.26, 15.601], [5.491, 6.611, 12.254], [4.484, 4.836, 23.036], [6.926, 4.831, 23.085], [4.522, 3.089, 21.075], [7.894, 6.26, 15.352], [5.781, 6.582, 22.661], [7.551, 8.493, 17.705], [3.116, 4.834, 21.559], [9.618, 3.132, 19.027], [9.9, 6.381, 18.879], [4.762, 6.633, 18.974], [7.247, 3.083, 21.272], [0.534, 6.582, 22.656], [8.675, 6.698, 17.21], [5.737, 2.913, 17.079], [1.112, 6.742, 17.874], [8.461, 1.383, 19.409], [9.773, 3.081, 21.078], [2.083, 4.987, 17.6], [4.799, 8.767, 15.879], [8.364, 4.833, 21.561], [4.676, 10.012, 18.974], [9.776, 10.081, 21.077], [1.677, 4.833, 23.082], [2.939, 2.885, 17.688], [9.933, 10.297, 18.951], [1.677, 1.332, 23.088], [6.933, 8.334, 23.086], [7.25, 10.082, 21.269], [5.776, 3.083, 22.659], [5.679, 4.877, 18.823], [6.087, 9.987, 17.356], [7.252, 6.584, 21.274], [5.784, 10.081, 22.659], [2.0, 10.083, 21.273], [4.527, 10.079, 21.078], [1.038, 9.723, 18.08], [9.777, 6.584, 21.075], [0.434, 1.618, 18.602], [3.119, 8.334, 21.561], [3.113, 1.333, 21.562], [3.262, 1.041, 19.412], [6.732, 7.919, 15.912], [2.003, 6.584, 21.267], [8.61, 10.211, 17.433], [0.527, 3.081, 22.661], [9.815, 1.75, 14.794], [8.369, 8.333, 21.562], [1.684, 8.331, 23.084], [8.707, 7.151, 13.812], [3.464, 8.36, 19.515], [8.33, 10.15, 13.17], [5.902, 7.281, 9.139], [1.169, 1.088, 13.854], [8.692, 2.918, 17.206], [0.348, 2.36, 12.547], [6.323, 5.14, 15.171], [4.134, 8.749, 11.957], [2.589, 3.045, 15.652], [4.165, 7.337, 17.213], [9.017, 4.571, 14.78], [4.279, 2.614, 14.664], [8.196, 1.171, 14.118], [7.104, 1.278, 15.462], [9.282, 3.856, 12.794], [5.081, 3.948, 15.692], [9.804, 3.337, 15.77], [2.294, 8.296, 17.942]]}, "run_times": ["melt and quench of 2 cells with the learned potential PET-MAD, 64 runs (162 atoms): 2,114 to 5,623 s each on 4 vCPUs (AMD EPYC, Intel Xeon).", "r²SCAN relaxation, 128 runs (162 atoms): 72 to 1,006 s each on 16 vCPUs (AMD EPYC, Intel Xeon).", "HSE06 single point, 4 runs (162 atoms): 407 to 1,090 s each on 16 vCPUs (AMD EPYC, Intel Xeon)."]}